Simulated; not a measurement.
{"formula": "Bi12TiO20", "space_group": "I23", "property": "surface energy and band edges", "of": {"face": "(1 0 0)", "terminations": ["2 O, with 4 Bi at 0.47 Å beneath it as cut", "2 O, with Bi2O2 at 0.91 Å beneath it as cut"]}, "method": {"name": "r²SCAN on a slab, with HSE06 for the band edges that are marked so", "program": "dft", "known_error": "In our tests on ten faces, ionisation energies were on average 0.4 eV off in HSE06 and 0.8 in r²SCAN, and up to 1.1 and 1.7 too low (MgO), and seven faces' affinities 0.3 and 0.4 eV off on average, and up to 0.9 and 1.2; the surface energy is untested."}, "notes": ["The band edges are the crystal's own, and leave out the face's states in the gap, which either side may hold.", "The cut breaks 13.4 Bi–O (2.22 to 2.63 Å) bonds per nm², for the two new faces together.", "The slab's two sides differ, so its energy and stress are their means, and any pair of numbers is in the order of the terminations.", "The slab is bare and stoichiometric. A learned potential (PET-OMat) chose its cut and starting positions, from which r²SCAN relaxed it, with its middle held. A reconstruction may have been missed.", "The remaining notes are on the crystal's structure and ground state.", "With spin–orbit coupling a gap in r²SCAN is usually too narrow, so it needn't be nearer the real one than the gap without."], "caution": "The crystal's structure or ground state is in some doubt; see the notes after the results.", "structure": {"cell": {"a": 10.216}, "sites": [["Bi", "24f", 0.0159, 0.1769, 0.3189], ["Ti", "2a", 0, 0, 0], ["O", "8c", 0.1932, 0.1932, 0.1932], ["O", "8c", 0.3967, 0.3967, 0.3967], ["O", "24f", 0.0125, 0.3667, 0.7479]], "relaxed_in": "r²SCAN", "starting_structure": "a calculated one from the Materials Project", "slab": {"atoms": 99, "thickness_A": 15.3, "surface_cell": {"a": 10.22, "b": 10.22, "gamma": 90.0}}}, "values": {"mean_surface_energy_J_per_m2": 0.63, "ionisation_energy_eV": [5.64, 5.93], "electron_affinity_eV": [2.77, 3.07], "ionisation_energy_hse06_eV": [6.09, 6.37], "electron_affinity_hse06_eV": [2.56, 2.84], "filled_surface_states_above_valence_top_eV": 0.39, "empty_surface_states_below_conduction_bottom_eV": 0.18, "mean_tensile_surface_stress_averaged_over_directions_N_per_m": -0.2, "outer_atoms_move_out_from_slab_middle_A": [{"O": -0.09}, {"O": -0.22}]}, "ground_state": {"method": "r²SCAN", "program": "dft", "energy_above_hull_meV_per_atom": 0, "magnetic_order": "none"}, "notes_on_the_results": {"notes": ["The values leave out spin–orbit coupling, which takes the crystal's gap from 2.86 to 2.57 eV, and can move both band edges.", "The remaining notes are on the crystal's structure and ground state.", "The ground state's band edges weren't searched for again with spin–orbit coupling, so its gap with that may be too wide.", "Without spin–orbit coupling, a wide gap in r²SCAN of an oxide of Bi is typically within about 10% of the measured edge of absorption."]}, "run_times": {"this_property": ["The learned potential PET-OMat, first guess at the structure, which DFT may not use (33 atoms): 10 s on 4 vCPUs (AMD EPYC).", "The learned potential PET-OMat, screening and relaxations of candidate slabs, 6 runs: from 9 s (at most 128 atoms) to 8.4 min (at most 200 atoms, 5 faces) on 16 vCPUs, summing to 20 min.", "r²SCAN relaxation in a fixed cell, 6 runs (cell with vacuum): from 32 s (66 atoms, 4 k-points, 7 steps) to 2.9 min (198 atoms, 2 k-points, 8 steps) on 16 vCPUs, summing to 9.7 min.", "r²SCAN single point, 18 runs: from 17 s (66 atoms, 4 k-points, cell with vacuum) to 16 min (165 atoms, 28 k-points, cell with vacuum) on 16 vCPUs, summing to 66 min.", "r²SCAN single point, 4 runs (33 atoms): from 32 s (32 k-points) to 63 s (36 k-points) on 4 vCPUs (AMD EPYC), summing to 3.3 min.", "r²SCAN single point with band energies, 3 runs (cell with vacuum): from 2.0 min (99 atoms, 4 k-points, bands at 14 k-points) to 15 min (198 atoms, 4 k-points, bands at 10 k-points) on 16 vCPUs, summing to 19 min.", "r²SCAN single point with band energies (33 atoms, 3×3×3 k-mesh, bands at 1 k-point): 19 s on 4 vCPUs (AMD EPYC).", "HSE06 single point with band energies (33 atoms, 3×3×3 k-mesh, bands at 2 k-points): 1.7 min on 16 vCPUs (AMD EPYC).", "HSE06 single point (132 atoms, 2 k-points, cell with vacuum): 2.5 h on 32 vCPUs (Intel Xeon).", "HSE06 single point, 2 runs (66 atoms, 4 k-points, cell with vacuum): 36 to 61 min each on 16 vCPUs (AMD EPYC).", "Together these used 136 vCPU-hours.", "These runs were for 6 cuts of its faces together."]}}